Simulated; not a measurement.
{"formula": "C9H12BIO5", "space_group": "P-1", "property": "refractive index and optical absorption", "method": {"name": "r²SCAN+rVV10 by independent particles, moved to HSE06's gap, without excitons, local fields, phonons or spin–orbit coupling", "program": "dft", "known_error": "In our tests on three crystals of molecules or rare-gas atoms the refractive index was 6 to 9% too high, partly because their relaxed cells are denser than the measured ones."}, "notes": ["Local fields, which are strong in a molecule or a molecular ion, would lower the index most along its bonds, and can halve the birefringence, though they hardly changed a carbonate's. If p, d or f levels of I form a band edge, spin–orbit coupling mixes them, which can brighten a weak or forbidden transition, though not one that parity forbids, and can shrink the spread between polarisations.", "The onsets rest on HSE06's gap, which is too narrow in such crystals, and leave out excitons, which lower a real edge and so take back much of that error, or reverse it. In our two tests, that gap lay 0.3 and 0.4 eV above the measured edge of absorption.", "The remaining notes are on the crystal's structure and ground state.", "In a crystal of molecules, the gap in r²SCAN+rVV10 was typically 35 to 45% narrower than by G₀W₀ in our tests."], "values": {"refractive_index_at_long_wavelengths": 1.75, "electronic_permittivity": 3.06, "refractive_index_at_589_nm": 1.79, "refractive_index_at_589_nm_by_polarisation": {"at 38° from b": 1.59, "at 29° from a": 1.82, "at 9° from c": 1.95}, "birefringence_at_long_wavelengths": 0.313, "birefringence_at_589_nm": 0.356, "abbe_number": 25, "onset_of_direct_absorption_at_1_per_μm_eV": 4.35, "onset_above_band_gap_eV": 0.01, "onset_of_direct_absorption_at_10_per_μm_eV": 4.48, "direct_absorption_at_589_nm_per_μm": 0, "efficiency_of_an_ideal_solar_cell_0.5_μm_thick_by_direct_absorption_percent": 0.0}, "structure": {"cell": {"a": 7.189, "b": 9.315, "c": 9.596, "alpha": 61.56, "beta": 78.19, "gamma": 88.72}, "sites": [["C", "2i", 0.0209, 0.2801, 0.3408], ["C", "2i", 0.0637, 0.7102, 0.9347], ["C", "2i", 0.1165, 0.2507, 0.1002], ["C", "2i", 0.1601, 0.2473, 0.2369], ["C", "2i", 0.1566, 0.6736, 0.6949], ["C", "2i", 0.1963, 0.6704, 0.8337], ["C", "2i", 0.2369, 0.0895, 0.9731], ["C", "2i", 0.2737, 0.6701, 0.1095], ["C", "2i", 0.3828, 0.0548, 0.3272], ["H", "2i", 0.1259, 0.1035, 0.9066], ["H", "2i", 0.2008, 0.9794, 0.0917], ["H", "2i", 0.2665, 0.6782, 0.2198], ["H", "2i", 0.2899, 0.9818, 0.4471], ["H", "2i", 0.3028, 0.546, 0.1326], ["H", "2i", 0.3285, 0.4014, 0.7996], ["H", "2i", 0.3343, 0.6357, 0.8619], ["H", "2i", 0.3739, 0.0825, 0.9036], ["H", "2i", 0.3627, 0.0048, 0.2488], ["H", "2i", 0.3863, 0.7572, 0.0108], ["H", "2i", 0.4676, 0.6391, 0.3953], ["H", "2i", 0.4689, 0.9479, 0.6628], ["B", "2i", 0.3126, 0.6122, 0.599], ["O", "2i", 0.0906, 0.7077, 0.0712], ["O", "2i", 0.2607, 0.2309, 0.9937], ["O", "2i", 0.3411, 0.2234, 0.2603], ["O", "2i", 0.3888, 0.4671, 0.6844], ["O", "2i", 0.3771, 0.6981, 0.4364], ["I", "2i", 0.1009, 0.2645, 0.5465]], "relaxed_in": "r²SCAN+rVV10", "starting_structure": "a measured one from the Crystallography Open Database"}, "ground_state": {"method": "r²SCAN+rVV10", "program": "dft", "energy_above_hull_meV_per_atom": 272, "magnetic_order": "none"}, "notes_on_the_results": {"notes": ["Every transition is moved up by 0.78 eV, which makes the least direct gap 4.35 eV, as in HSE06. That is also its band gap, to within 0.02 eV.", "The transition across r²SCAN+rVV10's least direct gap, at Γ, is forbidden or nearly so: its Kane energy 2|p|²/m is under 0.01 eV. The first transition at that point whose mean Kane energy is 1 eV or more lies 0.75 eV higher.", "Some polarisation reaches 1 per μm at 4.35 eV, and at 4.72 eV all of them do, a spread of 0.36 eV. The first polarisation lies at 31° from a and the last at 47° from b, 77° apart.", "Up to 11 eV, the mean ε₂, smoothed by 0.1 eV, has 5 peaks, of which the lowest in energy and the most prominent are 1.5 at 4.7 eV, 5.6 at 5.3 eV, 1.6 at 7.7 eV and 3.0 at 8.4 eV.", "The remaining notes are on the crystal's structure and ground state.", "Its volume ends 6% smaller than in the measured structure from which it began. The calculation leaves out thermal and zero-point expansion."]}, "run_times": {"this_property": ["HSE06 single point with band energies (56 atoms, 12 k-points, bands at 8 k-points): 20 s on 16 vCPUs (AMD EPYC).", "r²SCAN+rVV10 single point with independent-particle optics (56 atoms, 36 k-points, 232 bands, k·p interpolation between the k-points): 85 s on 16 vCPUs (Intel Xeon).", "r²SCAN+rVV10 single point with independent-particle optics (56 atoms, 36 k-points, 1 k-point for the optics, 85 empty bands): 19 s on 16 vCPUs (AMD EPYC).", "Together these used 33 vCPU-minutes."]}}